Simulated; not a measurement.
{"formula": "Na2AcAlH8", "space_group": "P2/m", "property": "electric field gradients and quadrupole couplings", "method": {"name": "r²SCAN", "program": "dft", "known_error": "In our tests on 74 crystals, 83 quadrupole couplings of various elements lay typically 10% from the measured ones, and within 25% four times in five, though small ones can be far off."}, "notes": ["The gradients are for atoms at rest. Vzz is the tensor's principal value of largest size. A coupling is the size of eQVzz/h, for the isotope's tabulated quadrupole moment Q (Stone, IAEA, INDC(NDS)-0833, 2021). A site's number counts its element's sites in the structure's order.", "We haven't compared a gradient at Ac with measurement, so the known error doesn't cover it.", "Our tests had no ²H.", "The values leave out spin–orbit coupling.", "The remaining notes are on the crystal's structure and ground state.", "The gap in r²SCAN is typically 20 to 30% too narrow, by our tests."], "caution": "Some of these results are doubtful; see the notes after them.", "structure": {"cell": {"a": 4.869, "b": 4.761, "c": 6.446, "beta": 111.27}, "sites": [["Na", "2m", 0.3665, 0, 0.7129], ["Ac", "1b", 0, 0.5, 0], ["Al", "1h", 0.5, 0.5, 0.5], ["H", "2m", 0.2138, 0, 0.9806], ["H", "2n", 0.4244, 0.5, 0.7595], ["H", "4o", 0.2379, 0.2557, 0.3725]], "relaxed_in": "r²SCAN", "starting_structure": "a calculated one from the Alexandria database"}, "values": {"sites": {"Na": {"Vzz_1e21_V_per_m2": -1.03, "asymmetry": 0.28, "isotope": "23Na", "quadrupole_coupling_size_MHz": 2.6, "highest_NQR_line_MHz": 1.32}, "Ac": {"Vzz_1e21_V_per_m2": 30.5, "asymmetry": 0.65}, "Al": {"Vzz_1e21_V_per_m2": 3.2, "asymmetry": 0.35, "Vzz_axis": "at 84° to the line to its nearest atom, an H", "isotope": "27Al", "quadrupole_coupling_size_MHz": 11.4, "highest_NQR_line_MHz": 3.33}, "H1": {"Vzz_1e21_V_per_m2": -0.135, "asymmetry": 0.82, "isotope": "2H", "quadrupole_coupling_size_MHz": 0.0093, "highest_NQR_line_MHz": 0.0089}, "H2": {"Vzz_1e21_V_per_m2": 0.37, "asymmetry": 0.11, "isotope": "2H", "quadrupole_coupling_size_MHz": 0.026, "highest_NQR_line_MHz": 0.02}, "H3": {"Vzz_1e21_V_per_m2": 0.54, "asymmetry": 0.6, "isotope": "2H", "quadrupole_coupling_size_MHz": 0.037, "highest_NQR_line_MHz": 0.034}}}, "ground_state": {"method": "r²SCAN", "program": "dft", "energy_above_hull_meV_per_atom": 52, "magnetic_order": "none"}, "notes_on_the_results": {"notes": ["By Löwdin's projections, Al's p orbital along the axis of Vzz holds 0.64 electrons, and the two across it 0.73 each on average. These counts move charge from anions to cations, so they compare only between sites with like neighbours, and to about 0.03 electron. In our tests an imbalance of under 0.2 electron followed the gradient poorly.", "Where the asymmetry is near 1, Vzz's sign and axis say little."]}, "run_times": {"this_property": ["r²SCAN single point with electric field gradients (12 atoms, 270 k-points): 17 s on 4 vCPUs (Intel Xeon).", "r²SCAN single point (12 atoms, 270 k-points): 24 s on 4 vCPUs (Intel Xeon).", "Together these used 2.7 vCPU-minutes."]}}